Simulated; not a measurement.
{"step": "CO2* → CO* + O*", "face": "CsCl-type RuSi(110)", "about": "Part of a network of reactions for the thermal atomic layer deposition of RuSi on itself. The slab was cut from the crystal at rev-vdW-DF2's lattice (a = 2.931 Å), and is 6.3 Å thick, with its lowest 50% of atoms held and Ru and Si outermost. In rev-vdW-DF2 it had the lowest surface energy of 8 endings of 5 low-index faces that aren't polar, each in its smallest cell, at chemical potentials midway between those of the film's equilibria with its two neighbouring solids. In rev-vdW-DF2's tests of this slab with Cl, CO and an adatom, a finer k-mesh than the energies' moved an energy of adsorption by up to 0.03 eV (1.5%), a wider cell (where the site was the same) by 0.02 eV (1.1%), and more held layers by 0.04 eV (2.2%), where the percentages are of those energies' mean size. The film is taken to be this form of the crystal, though it may grow in another, or be amorphous.", "method": "Plane-wave PAW DFT in our DFT code. rev-vdW-DF2 made the structures and vibrations, from starts that learned potentials proposed, and r²SCAN+rVV10, optB88-vdW and RPBE are single points on those structures. optB88-vdW is close kin to rev-vdW-DF2, so their agreement shows little, and RPBE has no dispersion, so it binds large fragments too weakly. A star marks what is adsorbed. Each fragment is alone in its cell on a clean face, where a film that grows is crowded and rough. Energies are electronic, with no zero-point energy unless they say so. The slab is Ru32Si32, with its lowest 32 atoms held, in a cell of 0.97 nm² by 22.5 Å, with a dipole correction. Its k-mesh is 2×2 shifted for structures and 3×3 for energies, which are extrapolated from a Gaussian smearing of 0.2 eV. Each energy had a search for lower electronic states. rev-vdW-DF2's also tested for a magnet, and the other methods have spin only where it found one. Wavenumbers are with the slab held still, so by the reduced mass the stretch of a bond to one of its atoms is too low, by up to about half where that atom is much the lighter. Reactants and products are each at their lowest found, and apart, from runs that aren't among those timed here. Free molecules and solids were relaxed in rev-vdW-DF2 too, in cells and meshes of their own, and each method has one cutoff for them and the slab. Atoms count as bonded within 1.22 times the sum of their covalent radii plus 0.1 Å, and hollows of different stacking aren't told apart.", "search": "The learned potential PET-MAD began 18 scans and 40 guesses with the bonds half made, and refined the lowest, which it also tried at 24 other places. Another learned potential climbed from 32 copies of the lowest tops. DFT tried 3 of the lowest paths, and a lower one may exist. Moves between sites and conformers are taken to be faster than the step. One calculator jumped between all these structures, which is the likely cause of any warning on its trajectory's energy.", "known_errors": ["Against 15 barriers of small molecules on Ru, Rh, Ir and NiAl, derived from measurements (three are those of functionals that match molecular beams, one of them RPBE), the mean absolute error was 0.41 eV (46% of the mean size) in rev-vdW-DF2, 0.50 (55%) in r²SCAN+rVV10, 0.35 (39%) in optB88-vdW and 0.16 (18%) in RPBE. On average rev-vdW-DF2 put the 7 from the gas 0.56 eV (77%) too low, the 5 splittings on the surface 0.29 eV (31%) too low and the 3 recombinations 0.28 eV (22%) too high. In rev-vdW-DF2, 29 differences between them of over 0.2 eV (0.87 on average) were 58% off, and 86% had the right sign. So rev-vdW-DF2 missed our pass mark (0.2 eV and 25%, with differences under 50% off and 85% right in sign). RPBE met it. Trends between faces are barely tested. No measured case had a halogen, a precursor or a large ligand, or was on Mo or a silicide.", "A random 162 steps were searched again on PET-MAD alone, about three times as hard and from another seed. In rev-vdW-DF2 its top was over 0.1 eV lower (about 14% of a typical barrier) in 24, and that much higher in 11. Only 10 of the lower ones were converged saddles that lead to the products, and those were at most 0.5 eV lower.", "As a test of the program alone, VASP made r²SCAN+rVV10 single points on the same structures for 1099 steps of smaller fragments without spin. Its barriers differed from our DFT code's by a mean 0.004 eV (0.6% of their mean size), and by at most 0.03."], "outcome": "The top is a saddle that was converged on DFT's forces, with a negative curvature along its mode. DFT relaxations from its two sides gave the structures before and after it. Those could stop at 0.05 eV/Å, so either may be a shelf and no true minimum.", "top_above_the_reactants_eV": {"rev-vdW-DF2": 0.29, "r²SCAN+rVV10": 0.27, "optB88-vdW": 0.31, "RPBE": 0.81, "range": "0.54 eV, 129% of their mean size (0.04 eV without RPBE)"}, "top_above_the_free_molecule_eV": {"rev-vdW-DF2": 0.12, "r²SCAN+rVV10": 0.04, "optB88-vdW": 0.09, "RPBE": 0.89, "range": "0.85 eV, 298% of their mean size (0.08 eV without RPBE)", "signs": "agree"}, "reaction_energy_eV": {"rev-vdW-DF2": -1.07, "r²SCAN+rVV10": -1.2, "optB88-vdW": -1.07, "RPBE": -0.53, "range": "0.67 eV, 69% of their mean size (0.13 eV without RPBE)", "signs": "agree"}, "rates": {"about": "By transition-state theory, at kT/h over the highest in free energy of the top and the two sides, with no tunnelling, diffusion or count of equivalent paths. Where two fragments meet, a constant is per site, and is to be multiplied by both coverages. The adsorbate's atoms vibrate harmonically on a rigid slab, with imaginary modes and those under 50 cm⁻¹ raised to that, which understates the entropy of what is loosely bound.", "°C": [200, 300, 400], "forward": {"rev-vdW-DF2_zero_point_change_to_the_top_eV": -0.06, "rev-vdW-DF2_prefactor_over_the_top_at_300_°C_per_s": "3.4e+10", "log10_rate_constant_per_s": {"rev-vdW-DF2": [8.1, 8.5, 8.8], "r²SCAN+rVV10": [8.3, 8.7, 8.9], "optB88-vdW": [7.9, 8.3, 8.6], "RPBE": [2.5, 3.9, 4.9], "range": [5.8, 4.8, 4.0], "range_without_RPBE": [0.4, 0.4, 0.3]}}, "backward": {"rev-vdW-DF2_zero_point_change_to_the_top_eV": -0.03, "rev-vdW-DF2_prefactor_over_the_top_at_300_°C_per_s": "3.3e+12", "log10_rate_constant_per_s": {"rev-vdW-DF2": [-1.6, 0.9, 2.6], "r²SCAN+rVV10": [-2.9, -0.2, 1.7], "optB88-vdW": [-1.9, 0.7, 2.5], "RPBE": [-1.4, 1.1, 2.8], "range": [1.5, 1.3, 1.1], "range_without_RPBE": [1.3, 1.1, 0.9]}}, "from_the_gas": {"about": "Of an ideal gas that is trapped at every collision, and then either leaves or takes this step, on 15 sites a nm².", "collisions_per_site_and_s_at_10_Pa": [12000.0, 11000.0, 10000.0], "log10_chance_per_collision": {"rev-vdW-DF2": [-4.3, -4.0, -3.8], "r²SCAN+rVV10": [-3.4, -3.3, -3.2], "optB88-vdW": [-4.0, -3.8, -3.6], "RPBE": [-12.5, -10.8, -9.6], "range": [9.1, 7.5, 6.4], "range_without_RPBE": [0.9, 0.7, 0.6]}}}, "in_rev-vdW-DF2": {"apart": {"CO2*": "no bond to the slab", "CO*": "C to 1 Ru", "O*": "O to 2 Ru and 1 Si"}, "along_the_path": {"before": {"eV_against_the_top_on_the_structures_mesh": -0.17, "parting_C2–O3_Å": 1.36, "bonded": "C to 1 Ru; O to 1 Si"}, "top": {"eV_against_the_top_on_the_structures_mesh": 0.0, "parting_C2–O3_Å": 1.61, "bonded": "C to 1 Ru; O to 1 Ru and 1 Si"}, "after": {"eV_against_the_top_on_the_structures_mesh": -1.08, "parting_C2–O3_Å": 3.4, "bonded": "C to 1 Ru; O to 2 Si"}}, "at_the_top": {"bonds_to_the_slab_Å": {"C2–Ru(s)": [2.05], "O3–Si(s)": [1.71], "O3–Ru(s)": [2.36]}, "own_bonds_Å": {"O1–C2": 1.18, "C2–O3": 1.61}, "bader_charge_e": -1.21, "bader_charges_e": {"O1": -1.11, "C2": 1.09, "O3": -1.2}, "work_function_eV": {"clean": 5.14, "with_it": 5.75}, "d_band_centre_of_the_bonded_atoms_when_clean_eV": -1.33, "largest_move_of_a_slab_atom_Å": 0.24, "wavenumbers_cm-1": "227i 69 163 257 295 423 486 710 1826", "structure_Å": "O1 0.00 0.00 2.93; C2 -0.28 -0.09 1.79; O3 -1.76 -0.61 1.48; Ru(s) 0.53 0.07 -0.09; Si(s) -2.32 0.23 0.09; Ru(s) -1.18 -2.25 -0.11"}}, "notes": ["No barrier was sought between the gas and its adsorbed state."], "run_times": ["a search for a fragment's poses with the learned potential PET-MAD (67 atoms): 454 s on 16 vCPUs (AMD EPYC).", "a search for a step's saddles with the learned potential PET-MAD (67 atoms): 473 s on 16 vCPUs (AMD EPYC).", "rev-vdW-DF2 search for a saddle and its ends in our DFT code, with the learned potential PET-MAD choosing the steps, 2 runs (67 atoms): 484 to 582 s each on 16 vCPUs (AMD EPYC).", "rev-vdW-DF2 relaxation of a slab in our DFT code (64 atoms): 22 s on 16 vCPUs (AMD EPYC).", "rev-vdW-DF2 single point on a slab in our DFT code, with a search for lower electronic states, 3 runs (64 to 67 atoms): 13 to 268 s each on 16 vCPUs (AMD EPYC).", "r²SCAN+rVV10 single point on a slab in our DFT code, with a search for lower electronic states, 2 runs (64 to 67 atoms): 57 to 117 s each on 16 vCPUs (AMD EPYC).", "optB88-vdW single point on a slab in our DFT code, with a search for lower electronic states, 2 runs (64 to 67 atoms): 25 to 53 s each on 16 vCPUs (AMD EPYC).", "RPBE single point on a slab in our DFT code, with a search for lower electronic states, 2 runs (64 to 67 atoms): 15 to 48 s each on 16 vCPUs (AMD EPYC).", "searches for saddles and their ends with a learned potential, and not DFT (67 atoms): 8 s on one shared H100.", "rev-vdW-DF2 force constants of an adsorbate by finite differences in our DFT code (67 atoms): 240 s on 16 vCPUs (AMD EPYC)."]}